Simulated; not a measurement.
{"formula": "Sr7Bi3O2", "space_group": "I4/mmm", "property": "electron–phonon coupling and superconductivity", "method": {"name": "Harmonic phonons and their coupling to the electrons by linear response in PBEsol, with spin–orbit coupling, and then the isotropic Eliashberg equations, with an assumed μ* of 0.13, the conventional value (arXiv:cond-mat/9604124), which we take at the phonons' root mean square energy", "program": "dft", "known_error": "In our tests on 11 heavy superconductors it gave 0.4 to 3.4 times the measured transition temperatures, and typically 0.8 times."}, "notes": ["The mesh of phonons stands for a supercell 15 Å wide. The electrons' smearing of 0.4 eV, with which the phonons were calculated, can hide a weak charge-density wave. For the sums over the Fermi surface, the phonons and their coupling were interpolated onto a much denser mesh.", "A transition temperature of zero means that none was found down to 0.1 K.", "It's in PBEsol since we don't run r²SCAN's linear response with spin–orbit coupling."], "caution": "Some of these results are doubtful; see the notes after them.", "structure": {"cell": {"a": 5.038, "c": 28.02}, "sites": [["Sr", "2a", 0, 0, 0], ["Sr", "4e", 0, 0, 0.2003], ["Sr", "8g", 0, 0.5, 0.0941], ["Bi", "2b", 0, 0, 0.5], ["Bi", "4e", 0, 0, 0.3207], ["O", "4e", 0, 0, 0.09]], "relaxed_in": "r²SCAN+rVV10", "starting_structure": "a calculated one from the Alexandria database"}, "values": {"electron_phonon_coupling_lambda": 0.28, "lambda_by_the_element_that_moves": {"Sr": 0.16, "Bi": 0.09, "O": 0.03}, "three_lowest_branches_share_of_lambda_percent": 18, "most_strongly_coupled_share_of_the_zone_that_gives_half_of_lambda_percent": 38, "superconducting_temperature_K": 0.0, "superconducting_temperature_at_other_mu_star_K": {"0.10": 0, "0.16": 0}, "superconducting_temperature_anisotropic_K": 0.0, "sommerfeld_coefficient_with_phonon_enhancement_mJ_per_K2_per_mol_of_formula_units": 14, "states_of_both_spins_at_fermi_level_per_eV_per_atom": 0.37, "plasma_energy_eV": 1.9, "root_mean_square_fermi_speed_1e6_m_per_s": 0.34, "coupling_weighted_logarithmic_mean_phonon_energy_meV": 9.5, "coupling_weighted_root_mean_square_phonon_energy_meV": 15, "lambda_times_mean_square_phonon_energy_meV2": 63, "phonon_energy_below_which_half_of_lambda_lies_meV": 9.0, "highest_phonon_energy_meV": 43}, "ground_state": {"method": "r²SCAN+rVV10", "program": "dft", "energy_above_hull_meV_per_atom": 54, "magnetic_order": "none"}, "notes_on_the_results": {"notes": ["The values aren't for the structure given, but for the one to which it relaxes again in PBEsol without dispersion forces or spin–orbit coupling, where its volume is 1.2% smaller.", "With an eighth of the points on the mesh for the Fermi surface, λ comes out 2% lower. The density of states on the mesh for the Fermi surface is 3% above the converged one, so λ is probably about as much too high. The figure that is given for the states at the Fermi level is the converged one, and not the mesh's. The phonons' own mesh wasn't refined. The phonons were calculated directly at none of the wavevectors that would double the primitive cell, so an instability there could be missed."]}, "run_times": {"this_property": ["PBEsol single point, 2 runs (12 atoms): 6 s (25 k-points) and 18 s (256 k-points) on 4 vCPUs (Intel Xeon).", "PBEsol relaxation (12 atoms, 128 k-points, 6 steps): 31 s on 4 vCPUs (AMD EPYC 7R13).", "PBEsol+SOC DFPT electron–phonon coupling with its ground state, Boltzmann resistivity and Eliashberg equations (12 atoms, 72 k-points, 9-point q-mesh, 1,944-point fine k- and q-mesh): 64 min on 60 vCPUs (Intel Xeon).", "Together these used 64 vCPU-hours."]}}